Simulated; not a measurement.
{"formula": "BaYAlS4", "space_group": "P2_1/m", "property": "shifts of the vibrations at Γ with pressure", "method": {"name": "harmonic modes at Γ, from force constants by displacements in r²SCAN+rVV10, in cells with 2% less and more volume, with the shape and atoms relaxed", "program": "The DFT code, with our own scripts for the modes and their slopes", "known_error": "In our tests on 14 insulators without moments, half of 62 measured slopes, all under 10 cm⁻¹ per GPa, were met within 0.4, and nine in ten within 1.1."}, "notes": ["A Grüneisen parameter is −d ln ν/d ln V, and a slope is that times the frequency over the bulk modulus, both at zero pressure and 0 K.", "A line whose frequency is imaginary or zero is given no shift.", "In our tests, two codes' Grüneisen parameters differed by up to 0.15 for lines above 170 cm⁻¹, and mostly by up to 0.4 for those from 90 to 150, and none under 90 was compared. For a line near 90 cm⁻¹ that pressure softens fast, they were −5.9 and −4.4.", "Polar modes are taken at their transverse frequencies.", "The cell's angles change too, so the axes' changes needn't add up to the volume's.", "A negative frequency is an imaginary one.", "The remaining notes are on the crystal's structure and ground state.", "The gap in r²SCAN+rVV10 is typically 20 to 30% too narrow, by our tests."], "caution": "Some of these results are doubtful; see the notes after them.", "values": {"highest_mode_slope_cm-1_per_GPa": null, "highest_mode_gruneisen_parameter": null, "least_gruneisen_parameter_of_modes_from_50_cm-1": null, "modes": [{"frequency_cm-1": -76, "symmetry": "Au", "allowed_in": "infrared", "gruneisen_parameter": null, "slope_cm-1_per_GPa": null, "kinetic_energy_and_motion": "S 81%, Y 19%"}, {"frequency_cm-1": 51, "symmetry": "Bg", "allowed_in": "Raman", "gruneisen_parameter": null, "slope_cm-1_per_GPa": null, "kinetic_energy_and_motion": "Y 43%, Ba 34%, S 23%"}, {"frequency_cm-1": 65, "symmetry": "Au", "allowed_in": "infrared", "gruneisen_parameter": null, "slope_cm-1_per_GPa": null, "kinetic_energy_and_motion": "Ba 62%, Y 25%"}, {"frequency_cm-1": 73, "symmetry": "Ag", "allowed_in": "Raman", "gruneisen_parameter": null, "slope_cm-1_per_GPa": null, "kinetic_energy_and_motion": "Ba 92%"}, {"frequency_cm-1": 78, "symmetry": "Bu", "allowed_in": "infrared", "gruneisen_parameter": null, "slope_cm-1_per_GPa": null, "kinetic_energy_and_motion": "Ba 61%, Y 23%"}, {"frequency_cm-1": 81, "symmetry": "Bg", "allowed_in": "Raman", "gruneisen_parameter": null, "slope_cm-1_per_GPa": null, "kinetic_energy_and_motion": "Ba 62%, Y 22%"}, {"frequency_cm-1": 87, "symmetry": "Ag", "allowed_in": "Raman", "gruneisen_parameter": null, "slope_cm-1_per_GPa": null, "kinetic_energy_and_motion": "Ba 83%"}, {"frequency_cm-1": 109, "symmetry": "Ag", "allowed_in": "Raman", "gruneisen_parameter": null, "slope_cm-1_per_GPa": null, "kinetic_energy_and_motion": "Y 55%, S 32%"}, {"frequency_cm-1": 113, "symmetry": "Bg", "allowed_in": "Raman", "gruneisen_parameter": null, "slope_cm-1_per_GPa": null, "kinetic_energy_and_motion": "S 77%, Al 16%; shifts AlS₄ groups"}, {"frequency_cm-1": 122, "symmetry": "Ag", "allowed_in": "Raman", "gruneisen_parameter": null, "slope_cm-1_per_GPa": null, "kinetic_energy_and_motion": "Y 65%, S 23%"}, {"frequency_cm-1": 125, "symmetry": "Bg", "allowed_in": "Raman", "gruneisen_parameter": null, "slope_cm-1_per_GPa": null, "kinetic_energy_and_motion": "S 72%, Al 15%"}, {"frequency_cm-1": 127, "symmetry": "Au", "allowed_in": "infrared", "gruneisen_parameter": null, "slope_cm-1_per_GPa": null, "kinetic_energy_and_motion": "S 88%; turns AlS₄ groups"}, {"frequency_cm-1": 132, "symmetry": "Bu", "allowed_in": "infrared", "gruneisen_parameter": null, "slope_cm-1_per_GPa": null, "kinetic_energy_and_motion": "Ba 59%, S 27%"}, {"frequency_cm-1": 162, "symmetry": "Au", "allowed_in": "infrared", "gruneisen_parameter": null, "slope_cm-1_per_GPa": null, "kinetic_energy_and_motion": "S 65%, Al 24%; bends AlS₄ groups"}, {"frequency_cm-1": 167, "symmetry": "Bu", "allowed_in": "infrared", "gruneisen_parameter": null, "slope_cm-1_per_GPa": null, "kinetic_energy_and_motion": "S 61%, Y 28%; stretches Y–S"}, {"frequency_cm-1": 168, "symmetry": "Ag", "allowed_in": "Raman", "gruneisen_parameter": null, "slope_cm-1_per_GPa": null, "kinetic_energy_and_motion": "S 71%, Y 23%; stretches Y–S"}, {"frequency_cm-1": 172, "symmetry": "Bg", "allowed_in": "Raman", "gruneisen_parameter": null, "slope_cm-1_per_GPa": null, "kinetic_energy_and_motion": "S 92%; turns AlS₄ groups"}, {"frequency_cm-1": 176, "symmetry": "Au", "allowed_in": "infrared", "gruneisen_parameter": null, "slope_cm-1_per_GPa": null, "kinetic_energy_and_motion": "S 94%; bends AlS₄ groups"}, {"frequency_cm-1": 179, "symmetry": "Ag", "allowed_in": "Raman", "gruneisen_parameter": null, "slope_cm-1_per_GPa": null, "kinetic_energy_and_motion": "S 61%, Al 26%; shifts AlS₄ groups"}, {"frequency_cm-1": 183, "symmetry": "Bu", "allowed_in": "infrared", "gruneisen_parameter": null, "slope_cm-1_per_GPa": null, "kinetic_energy_and_motion": "S 71%, Y 16%"}, {"frequency_cm-1": 196, "symmetry": "Bu", "allowed_in": "infrared", "gruneisen_parameter": null, "slope_cm-1_per_GPa": null, "kinetic_energy_and_motion": "Y 52%, S 36%; stretches Y–S"}, {"frequency_cm-1": 200, "symmetry": "Ag", "allowed_in": "Raman", "gruneisen_parameter": null, "slope_cm-1_per_GPa": null, "kinetic_energy_and_motion": "S 70%, Y 18%; stretches Y–S"}, {"frequency_cm-1": 208, "symmetry": "Au", "allowed_in": "infrared", "gruneisen_parameter": null, "slope_cm-1_per_GPa": null, "kinetic_energy_and_motion": "S 87%; stretches Y–S"}, {"frequency_cm-1": 208, "symmetry": "Bg", "allowed_in": "Raman", "gruneisen_parameter": null, "slope_cm-1_per_GPa": null, "kinetic_energy_and_motion": "S 97%; bends AlS₄ groups"}, {"frequency_cm-1": 223, "symmetry": "Bg", "allowed_in": "Raman", "gruneisen_parameter": null, "slope_cm-1_per_GPa": null, "kinetic_energy_and_motion": "S 86%; bends AlS₄ groups"}, {"frequency_cm-1": 234, "symmetry": "Ag", "allowed_in": "Raman", "gruneisen_parameter": null, "slope_cm-1_per_GPa": null, "kinetic_energy_and_motion": "S 85%; bends AlS₄ groups"}, {"frequency_cm-1": 243, "symmetry": "Bu", "allowed_in": "infrared", "gruneisen_parameter": null, "slope_cm-1_per_GPa": null, "kinetic_energy_and_motion": "S 88%; bends AlS₄ groups"}, {"frequency_cm-1": 259, "symmetry": "Bu", "allowed_in": "infrared", "gruneisen_parameter": null, "slope_cm-1_per_GPa": null, "kinetic_energy_and_motion": "S 74%; bends AlS₄ groups"}, {"frequency_cm-1": 271, "symmetry": "Ag", "allowed_in": "Raman", "gruneisen_parameter": null, "slope_cm-1_per_GPa": null, "kinetic_energy_and_motion": "S 91%; bends AlS₄ groups"}, {"frequency_cm-1": 290, "symmetry": "Ag", "allowed_in": "Raman", "gruneisen_parameter": null, "slope_cm-1_per_GPa": null, "kinetic_energy_and_motion": "S 85%; bends AlS₄ groups"}, {"frequency_cm-1": 300, "symmetry": "Bu", "allowed_in": "infrared", "gruneisen_parameter": null, "slope_cm-1_per_GPa": null, "kinetic_energy_and_motion": "S 88%; bends AlS₄ groups"}, {"frequency_cm-1": 381, "symmetry": "Ag", "allowed_in": "Raman", "gruneisen_parameter": null, "slope_cm-1_per_GPa": null, "kinetic_energy_and_motion": "S 99%; stretches Al–S symmetrically"}, {"frequency_cm-1": 382, "symmetry": "Bu", "allowed_in": "infrared", "gruneisen_parameter": null, "slope_cm-1_per_GPa": null, "kinetic_energy_and_motion": "S 98%; stretches Al–S symmetrically"}, {"frequency_cm-1": 429, "symmetry": "Au", "allowed_in": "infrared", "gruneisen_parameter": null, "slope_cm-1_per_GPa": null, "kinetic_energy_and_motion": "Al 59%, S 41%; stretches Al–S antisymmetrically"}, {"frequency_cm-1": 432, "symmetry": "Bg", "allowed_in": "Raman", "gruneisen_parameter": null, "slope_cm-1_per_GPa": null, "kinetic_energy_and_motion": "Al 59%, S 40%; stretches Al–S antisymmetrically"}, {"frequency_cm-1": 485, "symmetry": "Ag", "allowed_in": "Raman", "gruneisen_parameter": null, "slope_cm-1_per_GPa": null, "kinetic_energy_and_motion": "Al 61%, S 39%; stretches Al–S antisymmetrically"}, {"frequency_cm-1": 485, "symmetry": "Bu", "allowed_in": "infrared", "gruneisen_parameter": null, "slope_cm-1_per_GPa": null, "kinetic_energy_and_motion": "Al 63%, S 36%; stretches Al–S antisymmetrically"}, {"frequency_cm-1": 499, "symmetry": "Ag", "allowed_in": "Raman", "gruneisen_parameter": null, "slope_cm-1_per_GPa": null, "kinetic_energy_and_motion": "Al 63%, S 36%; stretches Al–S antisymmetrically"}, {"frequency_cm-1": 504, "symmetry": "Bu", "allowed_in": "infrared", "gruneisen_parameter": null, "slope_cm-1_per_GPa": null, "kinetic_energy_and_motion": "Al 59%, S 40%; stretches Al–S antisymmetrically"}], "bulk_modulus_GPa": 44, "percent_change_of_axes_for_1_percent_of_volume": {"a": 0.33, "b": 0.44, "c": 0.18}}, "structure": {"cell": {"a": 6.477, "b": 6.628, "c": 8.39, "beta": 107.9}, "sites": [["Ba", "2e", 0.2446, 0.25, 0.4375], ["Y", "2e", 0.2776, 0.25, 0.9478], ["Al", "2e", 0.7309, 0.25, 0.824], ["S", "2e", 0.9249, 0.25, 0.6473], ["S", "2e", 0.9456, 0.25, 0.0841], ["S", "4f", 0.4935, 0.505, 0.7812]], "relaxed_in": "r²SCAN+rVV10", "starting_structure": "a calculated one from the Alexandria database"}, "ground_state": {"method": "r²SCAN+rVV10", "program": "dft", "energy_above_hull_meV_per_atom": 51, "magnetic_order": "none"}, "notes_on_the_results": {"notes": ["An imaginary frequency means that in r²SCAN+rVV10 the crystal would distort along that vibration. Moving the atoms along the vibration at 76i cm⁻¹ would lower the space group to P2_1.", "No shift counts as a value, since the structure is unstable as calculated.", "Its harmonic spectrum, by frozen waves, has a mode of 76i cm⁻¹ at Γ, so the crystal may distort at 0 K, and all of this is for the undistorted structure."]}, "run_times": {"this_property": ["r²SCAN+rVV10 relaxation in a fixed cell, 7 runs (14 atoms, 120 k-points): from 13 s (3 steps) to 26 s (5 steps) on 16 vCPUs (AMD EPYC), summing to 2.1 min.", "r²SCAN+rVV10 finite-difference Γ-point phonons with their ground state, 3 runs (14 atoms, 48 k-points): 55 s to 3.1 min each on 16 vCPUs, summing to 7.1 min.", "Together these used 2.5 vCPU-hours."]}}